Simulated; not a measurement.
{"formula": "TiFeGa", "space_group": "P-62m", "property": "magnetocrystalline anisotropy and orbital moments", "method": {"name": "r²SCAN with spin–orbit coupling, in the projected form, by second variation, summed by tetrahedra, without the spins' canting", "program": "dft", "known_error": "On 20 ferromagnetic metals in our tests, given their measured structures and orders, it had the measured easy direction for 16 and the anisotropy constant within a factor of two for 10, but another order can reverse its sign. r²SCAN has no unique form for spins that can tilt. On 60 random magnets with small cells, in the DFT code but with smearing, older PAW data and coarser k-meshes, the spin–orbit part in its multicollinear form, which we trust less, differed from the projected form's by a median of 21%, and had the other sign for 6."}, "notes": ["These values belong to the calculated collinear order, which may well not be the real one, and another order would have others.", "The anisotropy is for 0 K, and includes the dipolar energy. We haven't tested the orbital moments against measurements.", "The remaining notes are on the crystal's structure and ground state.", "r²SCAN puts the magnetic metals Cr, Fe and Co too low in energy beside many of their compounds, so one that has been made can seem unstable, most of all where that element is among its competing phases.", "r²SCAN can give a metal moments that are too large, or that the real one lacks, and can choose the wrong order."], "caution": "The crystal's structure or ground state is in some doubt; see the notes after the results.", "structure": {"cell": {"a": 7.263, "c": 2.779}, "sites": [["Ti", "3f", 0.3646, 0, 0], ["Fe", "1a", 0, 0, 0], ["Fe", "2d", "1/3", "2/3", 0.5], ["Ga", "3g", 0.6993, 0, 0.5]], "relaxed_in": "r²SCAN", "starting_structure": "a calculated one from the Alexandria database"}, "values": {"anisotropy_constant_MJ_per_m3": 0.46, "anisotropy_energy_meV_per_magnetic_atom": 0.12, "easy_axis": "c", "hard_axis": "[210]", "direction_is_clear_of_the_k_point_error": true, "orbital_moments_μB": {"spins along c": {"Ti": -0.012, "Fe1": 0.045, "Fe2": 0.055}, "spins along b": {"Ti": -0.009, "Fe1": 0.05, "Fe2": 0.055}}}, "ground_state": {"method": "r²SCAN", "program": "dft", "energy_above_hull_meV_per_atom": 114, "magnetic_order": "antiferromagnetic", "kind_of_order_is_decided_in_this_method": false}, "notes_on_the_results": {"notes": ["In the calculated order, spins are parallel out to 2.78 Å, and opposed in 2/3 of the Fe2–Fe2 pairs at 4.19 Å and in 1/3 of the Fe1–Fe2 pairs at 4.42 Å. An element's sites are numbered as they come in the structure. The real crystal's pattern can be another.", "Spin–orbit coupling is added to the collinear state by second variation. In r²SCAN the spin moments within atomic spheres are Ti ±0.85 and ±0.16; Fe1 ±2.32; Fe2 ±2.46 μB. The magnetic atoms are taken to be those of Fe1 and Fe2.", "The easiest direction is c. Spins along b cost 0.120 meV per magnetic atom more, and along [210], the hardest, 0.269. The barrier between the first two is K = 0.46 MJ/m³, to within about 0.01 from the k-points and how they are summed. The order has less symmetry than the crystal, and this is for the domain whose spins are reversed by the shortest step along [110] and kept by that along b.", "In meV per magnetic atom, the energy along b less that along c is made of +0.080 from spin–orbit coupling in second variation with smearing, −0.003 from removing the smearing and +0.044 from the dipolar fields between the atoms (without a sample's shape). Half the change in each element's spin–orbit energy is Ti +0.002, Fe +0.041, Ga +0.037. That splits what two elements cause together equally between them, and would add up to the first part if second order were exact.", "Orbital moments are means over a site's atoms, projected on orthogonalised (Löwdin) atomic orbitals, in second variation, and positive where parallel to the atom's spin.", "The dipolar part is summed over the spin density of the run without spin–orbit coupling. It leaves out each atom's field on itself, taking an atom to be all the points that lie nearest to it. With touching spheres as the atoms, it would be +0.043 meV per magnetic atom, in place of +0.044.", "In its projected form, r²SCAN sees the spin density only along the direction that is being tested, so a tilt of the spins away from that direction has no exchange field. Symmetry lets the spins cant when they lie along some of these directions. The projected form leaves out the energy of that canting, which can exceed the whole anisotropy, and reverse its sign.", "The finest k-mesh has 1,560 points. The directions' energies are summed on it by tetrahedra, which have no smearing but converge more slowly with the k-mesh. The density, the spin and orbital moments and the elements' shares have a Gaussian smearing of 0.1 eV. The PAW data and the cutoff, of 561 eV, are the defaults of the DFT code.", "The remaining notes are on the crystal's structure and ground state.", "The magnetic order is undecided, since the lowest states are too close to rank with confidence.", "In its magnetic order, a distortion strains the crystal by up to 0.4% and shifts atoms by up to 0.06 Å, which is averaged out in the structure that is given."]}, "run_times": {"this_property": ["r²SCAN single point (18 atoms, 195 k-points, spin-polarised): 38 s on 8 vCPUs (Intel Xeon).", "NumPy and SciPy, dipolar sum over the spin density: 4 s on 8 vCPUs (Intel Xeon).", "r²SCAN single point with force-theorem magnetic anisotropy, continued from the converged state (18 atoms, 195 k-points, 1,560-point k-mesh for the non-self-consistent bands, spin-polarised): 11 min on 8 vCPUs (Intel Xeon).", "Together these used 96 vCPU-minutes."]}}